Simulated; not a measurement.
{"formula": "MgGe(PO4)2", "space_group": "C2/m", "property": "electronic permittivity and Born charges", "method": {"name": "HSE06 perturbation theory, with the ions held, on the structure from r²SCAN", "program": "dft", "known_error": "In our tests of HSE06 on 19 crystals without moments, the electronic permittivity was typically 2% from the measured one, and at worst 35% too low."}, "notes": ["The indices and the reflectance, at normal incidence, hold well below the gap and above the vibrations, and the polarisability is by Clausius and Mossotti's relation. A single permittivity is a mean over directions, and the single index and the reflectance follow from the mean electronic permittivity. The principal indices are listed lowest first, and the birefringence is their spread.", "Tensors have x along a and y in the plane of a and b, and a Born tensor is that of the atom at its site's listed position, with a row for each direction of the field. An element's sites are numbered in the structure's order.", "The structure's stability wasn't tested in HSE06.", "The remaining notes are on the crystal's structure and ground state.", "The gap in r²SCAN is typically 20 to 30% too narrow, by our tests."], "values": {"electronic_permittivity": 2.84, "refractive_index": 1.69, "principal_refractive_indices": [1.664, 1.692, 1.701], "birefringence": 0.037, "reflectance_below_the_gap": 0.065, "electronic_polarisability_Å3_per_formula_unit": 11.4, "electronic_permittivity_tensor": [[2.85, 0, 0.03], [0, 2.89, 0], [0.03, 0, 2.79]], "born_charges_e": [{"site": "Mg", "mean": 2.3, "tensor": [[2.25, 0, -0.22], [0, 2.09, 0], [0.26, 0, 2.56]]}, {"site": "Ge", "mean": 4.24, "tensor": [[4.37, 0, 0.65], [0, 4.58, 0], [-0.45, 0, 3.78]]}, {"site": "P", "mean": 3.67, "tensor": [[3.7, 0, -0.42], [0, 4.01, 0], [0.4, 0, 3.31]]}, {"site": "O1", "mean": -1.7, "tensor": [[-2.33, 0, 0.84], [0, -1.15, 0], [0.58, 0, -1.6]]}, {"site": "O2", "mean": -1.55, "tensor": [[-1.65, 0, -0.36], [0, -1.17, 0], [-0.57, 0, -1.83]]}, {"site": "O3", "mean": -1.85, "tensor": [[-1.51, -0.76, -0.14], [-0.78, -2.51, -0.31], [-0.16, -0.34, -1.53]]}]}, "structure": {"cell": {"a": 7.677, "b": 5.141, "c": 6.363, "beta": 91.11}, "sites": [["Mg", "2a", 0, 0, 0], ["Ge", "2c", 0, 0, 0.5], ["P", "4i", 0.3489, 0, 0.2656], ["O", "4i", 0.2349, 0, 0.4608], ["O", "4i", 0.2527, 0, 0.0609], ["O", "8j", 0.0312, 0.2522, 0.7204]], "relaxed_in": "r²SCAN", "starting_structure": "a calculated one, made by putting other elements into a structure from the Materials Project or the Crystallography Open Database and relaxing it with the learned potential PET-OMat"}, "ground_state": {"method": "r²SCAN", "program": "dft", "energy_above_hull_meV_per_atom": 29, "magnetic_order": "none"}, "run_times": {"this_property": ["HSE06 single point (12 atoms, 24 k-points): 12 s on 16 vCPUs (Intel Xeon).", "HSE06 DFPT permittivity and Born charges with their ground state (12 atoms, 24 k-points, further k-points of its own for the field's response): 37 s on 16 vCPUs (Intel Xeon).", "Together these used 13 vCPU-minutes."]}}